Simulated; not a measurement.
{"fragment": "CH3C", "formula": "C2H3", "face": "Al₃Sc(111)", "about": "Part of a network of reactions for the thermal atomic layer deposition of Al3Sc on itself. The slab was cut from the crystal at rev-vdW-DF2's lattice (a = 4.094 Å), and is 7.3 Å thick, with its lowest 50% of atoms held and Al and Sc outermost. In rev-vdW-DF2 it had the lowest surface energy of 9 endings of 5 low-index faces that aren't polar, each in its smallest cell, at chemical potentials midway between those of the film's equilibria with its two neighbouring solids. In rev-vdW-DF2's tests of this slab with Cl, CO and an adatom, a finer k-mesh than the energies' moved an energy of adsorption by up to 0.03 eV (2.3%), a wider cell (where the site was the same) by 0.04 eV (2.8%), and more held layers by 0.11 eV (7.6%), where the percentages are of those energies' mean size.", "method": "Plane-wave PAW DFT. rev-vdW-DF2 made the structures and vibrations, from starts that learned potentials proposed, and r²SCAN+rVV10, optB88-vdW and RPBE are single points on those structures. optB88-vdW is close kin to rev-vdW-DF2, so their agreement shows little, and RPBE has no dispersion, so it binds large fragments too weakly. A star marks what is adsorbed. Each fragment is alone in its cell on a clean face, where a film that grows is crowded and rough. Energies are electronic, with no zero-point energy unless they say so. The slab is Al48Sc16, with its lowest 32 atoms held, in a cell of 1.16 nm² by 22.5 Å, with a dipole correction. Its k-mesh is 2×2 shifted for structures and 3×3 shifted for energies, which are extrapolated from a Gaussian smearing of 0.2 eV. Each energy had a search for lower electronic states. rev-vdW-DF2's also tested for a magnet, and the other methods have spin only where it found one. Free molecules and solids were relaxed in rev-vdW-DF2 too, in cells and meshes of their own, and each method has one cutoff for them and the slab. Atoms count as bonded within 1.22 times the sum of their covalent radii plus 0.1 Å, and hollows of different stacking aren't told apart. Wavenumbers are with the slab held still, so by the reduced mass the stretch of a bond to one of its atoms is too low, by up to about half where that atom is much the lighter.", "search": "The learned potential PET-MAD relaxed 40 starts, which were made by docking it at random sites. It then tried 16 changes to the lowest. Another learned potential relaxed 96 more starts. DFT relaxed 5 of the proposed structures.", "known_errors": ["Against 9 binding energies of H, O and small molecules on Ru, Rh and Ir, derived from measurements, the mean absolute error was 0.33 eV (29% of the mean size) in rev-vdW-DF2, 0.49 (43%) in r²SCAN+rVV10, 0.33 (29%) in optB88-vdW and 0.29 (25%) in RPBE. In rev-vdW-DF2, all of them were too strong. RPBE's error is mostly that of NH₃ and two alkanes, which it binds too weakly or not at all. In rev-vdW-DF2, 7 differences between them of over 0.2 eV (0.61 on average) were 25% off, and 100% had the right sign. So rev-vdW-DF2 missed our pass mark (0.2 eV and 25%, with differences under 50% off and 85% right in sign). Trends between faces are barely tested. No measured case had a halogen, a precursor or a large ligand, or was on Mo or a compound.", "A random 75 early fragments were searched again, about three times as hard and from another seed. In rev-vdW-DF2 that found a state over 0.1 eV lower (3% of a mean formation energy) in 6 of them, by at most 0.8 eV. The larger ones among them had had about 50 to 65 starts on PET-MAD, where later ones have 112."], "formation_energy_eV": {"reaction": "2 CH4(g) → CH3C* + 2.5 H2(g)", "rev-vdW-DF2": 1.98, "r²SCAN+rVV10": 2.21, "optB88-vdW": 1.9, "RPBE": 2.7, "range": "0.80 eV, 36% of their mean size (0.31 eV without RPBE)", "signs": "agree"}, "in_rev-vdW-DF2": {"bonded": "C to 2 Al and 1 Sc; C to 1 Sc; H to 1 Sc", "bonds_to_the_slab_Å": {"C1–Al(s)": [1.96, 1.97], "C1–Sc(s)": [2.19], "C2–Sc(s)": [2.57], "H3–Sc(s)": [2.17]}, "own_bonds_Å": {"C1–C2": 1.5, "C2–H3": 1.15, "C2–H4": 1.1, "C2–H5": 1.1}, "bader_charge_e": -1.8, "bader_charges_e": {"C1": -1.73, "C2": -0.02, "H3": -0.09, "H4": 0.02, "H5": 0.02}, "work_function_eV": {"clean": 4.43, "with_it": 4.29}, "d_band_centre_of_the_bonded_atoms_when_clean_eV": 1.95, "largest_move_of_a_slab_atom_Å": 0.19, "wavenumbers_cm-1": "156 208 252 360 410 470 980 991 1067 1340 1392 1469 2421 2928 2974", "poses_and_their_eV_above_it_on_the_structures_mesh": [["C to 2 Al and 1 Sc; C to 1 Sc; H to 1 Sc", 0.0], ["C to 2 Al and 1 Sc", 0.05], ["C to 2 Al and 1 Sc; C to 1 Sc; H to 1 Sc", 0.1], ["C to 3 Al", 0.21]], "structure_Å": "C1 0.00 0.00 1.19; C2 -0.83 -0.48 2.34; H3 -1.80 -1.02 2.04; H4 -0.32 -1.22 2.97; H5 -1.20 0.34 2.98; Sc(s) -1.54 -0.88 -0.10; Al(s) 1.41 -0.89 0.16; Al(s) -0.06 1.68 0.17"}, "run_times": ["a search for a fragment's poses with the learned potential PET-MAD (69 atoms): 173 s on 16 vCPUs (AMD EPYC).", "relaxations with a learned potential, and not DFT (69 atoms): 9 s on one shared H100.", "rev-vdW-DF2 relaxation of a slab, 6 runs (64 to 69 atoms): 17 to 102 s each on 16 vCPUs (AMD EPYC).", "rev-vdW-DF2 single point on a slab, with a search for lower electronic states, 4 runs (64 to 69 atoms): 12 to 274 s each on 16 vCPUs (AMD EPYC).", "r²SCAN+rVV10 single point on a slab, with a search for lower electronic states, 2 runs (64 to 69 atoms): 69 to 73 s each on 16 vCPUs (AMD EPYC).", "optB88-vdW single point on a slab, with a search for lower electronic states, 2 runs (64 to 69 atoms): 29 to 30 s each on 16 vCPUs (AMD EPYC).", "RPBE single point on a slab, with a search for lower electronic states, 2 runs (64 to 69 atoms): 19 to 25 s each on 16 vCPUs (AMD EPYC).", "rev-vdW-DF2 force constants of an adsorbate by finite differences in the DFT code (69 atoms): 448 s on 16 vCPUs (AMD EPYC)."]}